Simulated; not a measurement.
{"formula": "HfTi6Sn6", "space_group": "P6/mmm", "property": "electric field gradients and quadrupole couplings", "method": {"name": "r²SCAN", "program": "dft", "known_error": "In our tests on 74 crystals, none a known magnet or with a U, 83 quadrupole couplings lay typically 10% from the measured ones, but small ones can be far off, and in four salts with nearly degenerate d orbitals Fe's Mössbauer splittings were mostly 1.6 to 3 times too large."}, "notes": ["The gradients are for atoms at rest. Vzz is the tensor's principal value of largest size. A coupling is the size of eQVzz/h, for the isotope's tabulated quadrupole moment Q (Stone, IAEA, INDC(NDS)-0833, 2021). A site's number counts its element's sites in the structure's order.", "Spin–orbit coupling is left out, which can move the gradients at and beside Hf and Sn. In our tests it moved some heavy elements' by next to nothing, and Bi's in Bi₂Se₃ by over half.", "The gradients are those of the magnetic state, whose order, uneven filling of the orbitals or slight distortion can give a site a gradient or an asymmetry that the structure's symmetry forbids. Where it makes a site's atoms differ, the largest is given. An NQR line leaves out the hyperfine field of that order, which would split it.", "The remaining notes are on the crystal's structure and ground state.", "r²SCAN can give a metal moments that are too large, or that the real one lacks, and can choose the wrong order."], "caution": "Some of these results are doubtful; see the notes after them.", "structure": {"cell": {"a": 5.662, "c": 9.521}, "sites": [["Hf", "1a", 0, 0, 0], ["Ti", "6i", 0.5, 0, 0.2462], ["Sn", "2c", "1/3", "2/3", 0], ["Sn", "2d", "1/3", "2/3", 0.5], ["Sn", "2e", 0, 0, 0.3132]], "relaxed_in": "r²SCAN", "starting_structure": "a calculated one from the Alexandria database"}, "values": {"sites": {"Hf": {"Vzz_1e21_V_per_m2": -10.6, "asymmetry": 0.0, "isotope": "177Hf", "quadrupole_coupling_size_MHz": 864, "highest_NQR_line_MHz": 185}, "Ti": {"Vzz_1e21_V_per_m2": -3.98, "asymmetry": 0.5, "Vzz_axis": "at right angles to c", "isotope": "49Ti", "quadrupole_coupling_size_MHz": 23.8, "highest_NQR_line_MHz": 4.97}, "Sn1": {"Vzz_1e21_V_per_m2": -20.8, "asymmetry": 0.0}, "Sn2": {"Vzz_1e21_V_per_m2": -25.8, "asymmetry": 0.0}, "Sn3": {"Vzz_1e21_V_per_m2": 17.2, "asymmetry": 0.0}}}, "ground_state": {"method": "r²SCAN", "program": "dft", "energy_above_hull_meV_per_atom": 6, "magnetic_order": "antiferromagnetic"}, "notes_on_the_results": {"notes": ["At Hf, Sn1, Sn2 and Sn3, a coarser mesh of k-points may change the gradient by up to a quarter, or by 0.04 × 10²¹ V/m² where it is small."]}, "run_times": {"this_property": ["r²SCAN single point with electric field gradients, 2 runs (26 atoms, spin-polarised): 24 s (243 k-points) and 53 s (192 k-points) on 16 vCPUs."]}}